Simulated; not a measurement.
{"formula": "Bi2Se3", "space_group": "R-3m", "property": "the elastic constants, and the bulk, shear and Young's moduli", "method": {"name": "small strains, starting from the crystal as relaxed in SCAN", "program": "VASP 6.6.1", "run_in": "SCAN", "as_run": ["VASP strained the relaxed crystal, in SCAN."], "by_quantity": ["bulk modulus: SCAN, Hill's mean"], "in_general": "The cell is strained slightly along each independent direction, its atoms are relaxed, and the elastic constants are read from the stresses, in the ground state's own method and magnetic order. The moduli are Hill's means for a dense polycrystal at 0 K. They say how a perfect crystal gives at first, and nothing of when it yields or breaks. Our DFT code, VASP or ABINIT gives the forces and stresses, and our own scripts fit the constants to them. Outside our DFT code they also relax the atoms, and they correct VASP's stress for its cutoff."}, "notes": ["VASP strained the relaxed crystal, in SCAN."], "caution": "Some of these results are doubtful; see the notes after them.", "structure": {"cell": {"a": 4.158, "c": 29.739}, "sites": [["Bi", "6c", 0, 0, 0.3985], ["Se", "3a", 0, 0, 0], ["Se", "6c", 0, 0, 0.2159]], "relaxed_in": "SCAN", "starting_structure": "a measured one from the Crystallography Open Database"}, "values": {"bulk_modulus_in_GPa": 27, "shear_modulus_in_GPa": 19, "Young's_modulus_in_GPa": 45}, "notes_on_the_results": {"notes": ["Elastic constants in GPa (atoms relaxed under strains of about 1%, x along a and y in the plane of a and b): C₁₁ = 82.2, C₁₂ = 23.1, C₁₃ = 14.0, C₃₃ = 23.0, C₄₄ = 16.2, C₁₄ = −8.4.", "A polycrystal, by Hill's mean: bulk modulus 26.8 GPa, shear modulus 18.6 GPa, Young's modulus 45.3 GPa, Poisson's ratio 0.22. The crystal is so anisotropic that the mean is only a rough guide, since Reuss's and Voigt's bounds put the bulk modulus between 21.3 and 32.2 GPa and the shear modulus between 15.7 and 21.5 GPa."]}, "run_times": {"this_calculation": ["The learned potential PET-OMat, finite-difference Hessian to precondition DFT's relaxation, 5 runs (5 atoms): 10 to 12 s each on 4 vCPUs (AMD EPYC), summing to 58 s.", "VASP, SCAN relaxation in a fixed cell for the elastic constants, 5 runs (5 atoms, 432 k-points): from 87 s (2 steps) to 9.9 min (8 steps) on 16 vCPUs, summing to 28 min.", "VASP, SCAN single point for the elastic constants (5 atoms, 432 k-points): 1.8 min on 4 vCPUs (Intel Xeon).", "Together these used 7.5 vCPU-hours."]}}